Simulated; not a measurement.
{"formula": "Sr3Al2As4", "space_group": "C2/c", "property": "self-trapping of a carrier as a small polaron", "of": {"carrier": "electron"}, "method": {"name": "r²SCAN+rVV10 supercell at one k-point, searched from several distortions in PBEsol, with the carrier's self-interaction avoided by taking its energy from an orbital of the distorted, neutral cell and its forces from a run with a twentieth of it", "program": "VASP 6.6.1, with our DFT code for the permittivities", "known_error": "In 34 cases in oxides and halides, of which only three were free holes, it agreed with measurement on whether a carrier traps itself."}, "notes": ["A starting distortion around a single atom was calculated for Sr and Al, and for no other element.", "Only a few of the crystal's bonds and sites were distorted, so a trap elsewhere isn't ruled out.", "The remaining notes are on the crystal's structure and ground state.", "The gap in r²SCAN+rVV10 is typically 20 to 30% too narrow, by our tests."], "structure": {"cell": {"a": 13.5, "b": 10.442, "c": 6.806, "beta": 90.48}, "sites": [["Sr", "4e", 0, 0.0982, 0.25], ["Sr", "8f", 0.1221, 0.3704, 0.5381], ["Al", "8f", 0.205, 0.1234, 0.9189], ["As", "8f", 0.116, 0.3245, 0.0245], ["As", "8f", 0.159, 0.0822, 0.5741]], "relaxed_in": "r²SCAN+rVV10", "starting_structure": "a calculated one from the Materials Project"}, "values": {"trapping_energy_eV": 0.0}, "ground_state": {"method": "r²SCAN+rVV10", "program": "our DFT code", "energy_above_hull_meV_per_atom": 0, "magnetic_order": "none"}, "notes_on_the_results": {"notes": ["The supercell has 54 atoms, and its images lie 10.4 Å apart. In that cell, at one mean-value k-point, away from Γ, VASP relaxed four starting distortions with PBEsol, in which none bound the electron, and then the likeliest of them with r²SCAN+rVV10. In r²SCAN+rVV10, at that k-point, the undistorted cell's lowest empty orbital is 61% on Sr, 25% on As and 14% on Al, counting only what lies within spheres about the atoms, which would miss much of it if it is s-like.", "No self-trapped electron was found. From the likeliest starting structure it spread too far to count as localised in both functionals, even when the forces that it exerts on the atoms were artificially increased. So the trapping energy is given as 0. A large polaron, wider than the cell, isn't ruled out."]}, "run_times": {"this_property": ["Our DFT code, r²SCAN single point (18 atoms, 24 k-points): 7 s on 4 vCPUs (AMD EPYC).", "Our DFT code, r²SCAN single point (18 atoms, 90 k-points): 14 s on 16 vCPUs (AMD EPYC).", "Our DFT code, r²SCAN single point with band energies (18 atoms, 24 k-points, bands at 64 k-points): 16 s on 16 vCPUs (AMD EPYC).", "Our DFT code, r²SCAN single point with band energies (18 atoms, 24 k-points, bands at 5 k-points): 12 s on 4 vCPUs (AMD EPYC).", "Our DFT code, r²SCAN DFPT Γ-point phonons, permittivity and Born charges with their ground state (18 atoms, 30 k-points, further k-points of its own for the field's response): 7.4 min on 16 vCPUs (Intel Xeon)."]}}